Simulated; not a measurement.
{"formula": "Ca3Zn3In8", "space_group": "Immm", "property": "relaxed structure and formation energy", "method": {"name": "r²SCAN", "program": "dft", "known_error": "On alloys and other crystals with few anions or none in our tests, it missed measured formation enthalpies by 0.05 eV per atom and volumes by 1.5% on average. Its competing phases and elements may have used any of our builds. Put on one zero, their energies agreed within 0.13 meV per atom in nine of ten, but about one magnetic run in fifty ended in another state."}, "notes": ["The hull is built from a list of measured and predicted phases of these elements, in the same method. Most of those were relaxed by a learned potential and then loosely by DFT, which in a few left the potential's cell as it was.", "The states at the Fermi level are averaged over about 0.1 eV.", "A label such as Ca1 counts that element's sites, in the structure's order.", "The formation energy is relative to fcc Ca, hcp Zn and tetragonal In.", "Our list of phases has no other structure of this formula, so none was compared."], "caution": "Some of these results are doubtful; see the notes after them.", "values": {"formation_energy_eV_per_atom": -0.333, "energy_above_hull_meV_per_atom": 64, "cohesive_energy_eV_per_atom": 2.47, "band_gap_eV": 0.0, "states_at_fermi_level_per_eV_per_atom": 0.31, "unenhanced_sommerfeld_coefficient_mJ_per_K2_per_mol_of_atoms": 0.74, "density_g_per_cm3": 6.14, "volume_Å3_per_atom": 23.84, "magnetic_order": "none", "dimensions_of_bonding": 3, "is_polar": false, "nearest_neighbours_Å": {"Zn–Zn": 2.78, "Zn–In": 2.82, "In–In": 2.9, "Ca–Zn": 3.18, "Ca–In": 3.33}, "neighbours": {"Ca1": "12 In (8 at 3.33 and 4 at 3.64 Å) and 2 Ca at 3.82 Å", "Ca2": "2 Zn at 3.18 Å, 10 In (4 at 3.34, 4 at 3.45 and 2 at 3.70 Å) and 1 Ca at 3.82 Å [2 more Zn at 3.71 Å]", "Zn1": "4 Zn at 2.78 Å and 4 In at 2.82 Å", "Zn2": "3 Zn (2 at 2.78 and 1 at 2.87 Å), 6 In (2 at 2.95 and 4 at 3.10 Å) and 2 Ca at 3.18 Å", "In1": "3 Zn (1 at 2.82 and 2 at 3.10 Å), 3 In (2 at 2.90 and 1 at 3.07 Å) and 4 Ca (2 at 3.34, 1 at 3.64 and 1 at 3.70 Å)", "In2": "5 In (4 at 2.90 to 3.07 and 1 at 3.61 Å), 1 Zn at 2.95 Å and 4 Ca (2 at 3.33 and 2 at 3.45 Å)"}, "lowest_mixture_of_other_formulas": [{"formula": "CaIn2", "space_group": "P6_3/mmc", "share_of_atoms": 0.592, "formation_energy_eV_per_atom": -0.594, "structure_is_from": "the Materials Project"}, {"formula": "Ca4Zn51", "space_group": "R-3", "share_of_atoms": 0.231, "formation_energy_eV_per_atom": -0.196, "structure_is_from": "the Materials Project"}, {"formula": "In", "share_of_atoms": 0.176}], "energy_above_that_mixture_meV_per_atom": 64}, "structure": {"cell": {"a": 4.77, "b": 10.502, "c": 13.324}, "sites": [["Ca", "2a", 0, 0, 0], ["Ca", "4i", 0, 0, 0.2868], ["Zn", "2d", 0.5, 0, 0.5], ["Zn", "4h", 0, 0.1368, 0.5], ["In", "8l", 0, 0.298, 0.1393], ["In", "8l", 0, 0.3596, 0.3646]], "relaxed_in": "r²SCAN", "before_relaxation": {"source": "a guess, made by putting other elements into a known structure and scaling its cell", "space_group": "Immm", "cell": {"a": 4.72, "b": 10.378, "c": 13.799}, "sites": [["Ca", "2a", 0, 0, 0], ["Ca", "4i", 0, 0, 0.2974], ["Zn", "2d", 0.5, 0, 0.5], ["Zn", "4h", 0, 0.1768, 0.5], ["In", "8l", 0, 0.2843, 0.1436], ["In", "8l", 0, 0.3649, 0.3471]]}}, "notes_on_the_results": {"notes": ["DFT reaches this structure both by itself and after a learned potential has taken the relaxation's first steps. No distortion of lower symmetry was looked for, except any that an order of spins or orbitals brings, so the crystal may be unstable against one.", "The crystal's relaxation moved far from the starting structure.", "No moments survive from a start with parallel spins."]}, "run_times": {"relaxation_and_ground_state": ["The learned potential PET-MAD, first guess at the structure, which DFT may not use (14 atoms): 18 s on 4 vCPUs (AMD EPYC).", "r²SCAN single point, 3 runs (14 atoms): from 16 s (135 k-points, light settings) to 23 s (45 k-points, spin-polarised) on 4 vCPUs (AMD EPYC), summing to 60 s.", "r²SCAN single point, 2 runs (14 atoms): 7 s (288 k-points) and 11 s (135 k-points, spin-polarised, light settings) on 16 vCPUs (AMD EPYC).", "r²SCAN relaxation, 3 runs (14 atoms): from 10 s (48 k-points, 6 steps) to 16 s (288 k-points, 4 steps) on 16 vCPUs (AMD EPYC), summing to 41 s.", "r²SCAN single point with band energies (14 atoms, 135 k-points, bands at 148 k-points): 21 s on 16 vCPUs (AMD EPYC).", "Together these used 27 vCPU-minutes."]}}